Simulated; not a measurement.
{"material": "amorphous Si₁O₀.₈N₀.₈ on GaN", "family": "amorphous insulators on GaN and silicon carbide", "design": {"channel": "GaN", "host": "Si", "guest": "Si", "share": 0.3, "nitrogen": 0.5}, "what": "one periodic stack of amorphous Si₁O₀.₈N₀.₈ and GaN(0001), with two interfaces", "formula": "Ga120H18N164O45Si51", "method": "Quenched from the melt with the learned potential PET-MAD, and partly relaxed in r²SCAN with the channel's inner planes held. The barriers use this stack's line-up, HSE06 edges for the channel, and dielectric-dependent PBE0 edges for the vibrating glass. The channel is two mirrored halves, whose backs are capped with hydrogen and face each other across a gap.", "check_against_measurements": {"summary": "Barriers for holes were compared with 18 photoemission values from three groups, mostly of simple oxides on GaN. A change of insulator within one group's values was 0.63 eV off, against 1.03 eV for predicting no change, but among the metal oxides alone it was hardly better than predicting no change. Barriers for electrons failed the same check (1.6 eV off, no better than no change), and oxynitrides, the interface's own dipole and the other properties are unchecked.", "properties": {"barrier for holes": {"bar": "missed, with an error in a change of 0.63 eV, where 0.5 was allowed and predicting no change gives 1.03", "least_change_taken_as_resolved": "0.65 eV"}}, "failed": {"barrier for electrons": "an error in a change of 1.63 eV, against a bar of 0.50 and 1.60 for predicting no change"}}, "known_limit": "Against 12 measured cases on GaN and SiC, ten of this method's conduction edges were within about 0.8 eV, as often high as low. MgO's was about 3 eV too low, and that of an oxide of Al and Ti 1.5 eV too high. So a change in the barrier for electrons between insulators was no better than predicting none.", "caveats": ["By our own rule, a cell is partly crystallised if its cations' strongest Bragg peak is over half a perfect crystal's. Glassy ones have 0.15 to 0.4 of it, and some lie between.", "The hybrid's gaps of these glasses can miss those of real films by about 2 eV either way. Silica's is 9.9 eV against a measured 8.9 (Afanas'ev and Stesmans, 2000), and MgO's barriers on GaN are 2.3 eV for holes and 0.1 for electrons, against a measured 1.2 and 2.8 (Supardan and colleagues, 2019)."], "against_photoemission": "This very pair wasn't compared. In the check's SiO₂ on GaN, the barrier for holes is within 0.1 eV of the median of 2 series of measurements (whose values span 1.2 eV). In the check's Si₃N₄ on GaN, the barrier for holes is 0.53 eV above one group's measured value. Nitrogen moves the valence edge, and this design may miss by another amount.", "quench_ps": 13.8, "partly_crystallised": false, "strongest_bragg_peak_of_the_cations": 0.158, "barriers_ev": {"electrons": 2.766, "holes": 0.508}, "r2scan_gap_at_one_k_point_ev": 1.155, "largest_force_left_ev_angstrom": 0.061, "structure_from_learned_potential": {"lattice_angstrom": [[9.567, 5.524, 0.0], [-9.567, 5.524, 0.0], [0.0, 0.0, 46.688]], "sites_fractional": [["Ga", 0.0113, 0.5063, 0.5981], ["Ga", 0.178, 0.8354, 0.6016], ["Ga", 0.0126, 0.008, 0.6033], ["Ga", 0.1749, 0.3366, 0.6005], ["Ga", 0.3394, 0.6712, 0.6024], ["Ga", 0.3463, 0.1713, 0.6047], ["Ga", 0.505, 0.5024, 0.6002], ["Ga", 0.6769, 0.8449, 0.6013], ["Ga", 0.5139, 0.0121, 0.5996], ["Ga", 0.6835, 0.3416, 0.601], ["Ga", 0.8391, 0.6704, 0.5967], ["Ga", 0.8464, 0.1755, 0.5976], ["N", 0.1766, 0.6722, 0.5856], ["N", 0.3412, 0.0052, 0.5873], ["N", 0.1794, 0.1701, 0.5884], ["N", 0.3438, 0.5063, 0.5871], ["N", 0.5065, 0.8384, 0.5879], ["N", 0.5109, 0.3399, 0.589], ["N", 0.6711, 0.6717, 0.5888], ["N", 0.8466, 0.0053, 0.5866], ["N", 0.6764, 0.1749, 0.5848], ["N", 0.8418, 0.5077, 0.5857], ["N", 0.0077, 0.8369, 0.5889], ["N", 0.0132, 0.3401, 0.5852], ["Ga", 0.1685, 0.6679, 0.5448], ["Ga", 0.3342, 0.001, 0.5458], ["Ga", 0.1687, 0.1669, 0.5463], ["Ga", 0.334, 0.501, 0.5453], ["Ga", 0.4998, 0.8336, 0.5458], ["Ga", 0.5004, 0.3329, 0.5461], ["Ga", 0.6661, 0.6674, 0.5451], ["Ga", 0.8357, 0.0007, 0.5452], ["Ga", 0.6671, 0.1673, 0.5442], ["Ga", 0.8338, 0.4996, 0.5442], ["Ga", 0.0027, 0.8355, 0.5456], ["Ga", 0.0019, 0.334, 0.5443], ["N", 0.0, 0.5, 0.5316], ["N", 0.1667, 0.8333, 0.5316], ["N", 0.0, 0.0, 0.5316], ["N", 0.1667, 0.3333, 0.5316], ["N", 0.3333, 0.6667, 0.5316], ["N", 0.3333, 0.1667, 0.5316], ["N", 0.5, 0.5, 0.5316], ["N", 0.6667, 0.8333, 0.5316], ["N", 0.5, 0.0, 0.5316], ["N", 0.6667, 0.3333, 0.5316], ["N", 0.8333, 0.6667, 0.5316], ["N", 0.8333, 0.1667, 0.5316], ["Ga", 0.0, 0.5, 0.4897], ["Ga", 0.1667, 0.8333, 0.4897], ["Ga", 0.0, 0.0, 0.4897], ["Ga", 0.1667, 0.3333, 0.4897], ["Ga", 0.3333, 0.6667, 0.4897], ["Ga", 0.3333, 0.1667, 0.4897], ["Ga", 0.5, 0.5, 0.4897], ["Ga", 0.6667, 0.8333, 0.4897], ["Ga", 0.5, 0.0, 0.4897], ["Ga", 0.6667, 0.3333, 0.4897], ["Ga", 0.8333, 0.6667, 0.4897], ["Ga", 0.8333, 0.1667, 0.4897], ["N", 0.1667, 0.6667, 0.476], ["N", 0.3333, 1.0, 0.476], ["N", 0.1667, 0.1667, 0.476], ["N", 0.3333, 0.5, 0.476], ["N", 0.5, 0.8333, 0.476], ["N", 0.5, 0.3333, 0.476], ["N", 0.6667, 0.6667, 0.476], ["N", 0.8333, 1.0, 0.476], ["N", 0.6667, 0.1667, 0.476], ["N", 0.8333, 0.5, 0.476], ["N", 0.0, 0.8333, 0.476], ["N", 1.0, 0.3333, 0.476], ["Ga", 0.1667, 0.6667, 0.4341], ["Ga", 0.3333, 1.0, 0.4341], ["Ga", 0.1667, 0.1667, 0.4341], ["Ga", 0.3333, 0.5, 0.4341], ["Ga", 0.5, 0.8333, 0.4341], ["Ga", 0.5, 0.3333, 0.4341], ["Ga", 0.6667, 0.6667, 0.4341], ["Ga", 0.8333, 1.0, 0.4341], ["Ga", 0.6667, 0.1667, 0.4341], ["Ga", 0.8333, 0.5, 0.4341], ["Ga", 0.0, 0.8333, 0.4341], ["Ga", 1.0, 0.3333, 0.4341], ["N", 0.0, 0.5, 0.4204], ["N", 0.1667, 0.8333, 0.4204], ["N", 0.0, 0.0, 0.4204], ["N", 0.1667, 0.3333, 0.4204], ["N", 0.3333, 0.6667, 0.4204], ["N", 0.3333, 0.1667, 0.4204], ["N", 0.5, 0.5, 0.4204], ["N", 0.6667, 0.8333, 0.4204], ["N", 0.5, 0.0, 0.4204], ["N", 0.6667, 0.3333, 0.4204], ["N", 0.8333, 0.6667, 0.4204], ["N", 0.8333, 0.1667, 0.4204], ["Ga", 0.0, 0.5, 0.3784], ["Ga", 0.1667, 0.8333, 0.3784], ["Ga", 0.0, 0.0, 0.3784], ["Ga", 0.1667, 0.3333, 0.3784], ["Ga", 0.3333, 0.6667, 0.3784], ["Ga", 0.3333, 0.1667, 0.3784], ["Ga", 0.5, 0.5, 0.3784], ["Ga", 0.6667, 0.8333, 0.3784], ["Ga", 0.5, 0.0, 0.3784], ["Ga", 0.6667, 0.3333, 0.3784], ["Ga", 0.8333, 0.6667, 0.3784], ["Ga", 0.8333, 0.1667, 0.3784], ["N", 0.1667, 0.6667, 0.3647], ["N", 0.3333, 1.0, 0.3647], ["N", 0.1667, 0.1667, 0.3647], ["N", 0.3333, 0.5, 0.3647], ["N", 0.5, 0.8333, 0.3647], ["N", 0.5, 0.3333, 0.3647], ["N", 0.6667, 0.6667, 0.3647], ["N", 0.8333, 1.0, 0.3647], ["N", 0.6667, 0.1667, 0.3647], ["N", 0.8333, 0.5, 0.3647], ["N", 0.0, 0.8333, 0.3647], ["N", 1.0, 0.3333, 0.3647], ["H", 0.3333, 1.0, 0.3429], ["H", 0.1667, 0.1667, 0.3429], ["H", 0.3333, 0.5, 0.3429], ["H", 0.5, 0.8333, 0.3429], ["H", 0.6667, 0.6667, 0.3429], ["H", 0.6667, 0.1667, 0.3429], ["H", 0.8333, 0.5, 0.3429], ["H", 0.0, 0.8333, 0.3429], ["H", 1.0, 0.3333, 0.3429], ["Ga", 0.9982, 0.498, 0.9993], ["Ga", 0.1676, 0.8437, 0.9997], ["Ga", 0.9956, 0.0021, 0.9987], ["Ga", 0.1618, 0.3362, 0.0018], ["Ga", 0.335, 0.6647, 0.9998], ["Ga", 0.3353, 0.1717, 0.9955], ["Ga", 0.4985, 0.5019, 0.0003], ["Ga", 0.6645, 0.8388, 0.0028], ["Ga", 0.4928, 0.9973, 0.9979], ["Ga", 0.6608, 0.3322, 0.9981], ["Ga", 0.8314, 0.6673, 0.0072], ["Ga", 0.8298, 0.1704, 0.0004], ["N", 0.1655, 0.67, 0.0107], ["N", 0.3341, 0.0078, 0.0133], ["N", 0.1662, 0.1675, 0.0114], ["N", 0.3324, 0.4996, 0.0148], ["N", 0.4966, 0.8344, 0.0148], ["N", 0.5, 0.3361, 0.0136], ["N", 0.6653, 0.6706, 0.0136], ["N", 0.8309, 0.0042, 0.0148], ["N", 0.6597, 0.1652, 0.0131], ["N", 0.8303, 0.4992, 0.0134], ["N", 0.996, 0.8359, 0.0143], ["N", 0.9942, 0.3339, 0.0154], ["Ga", 0.1669, 0.6673, 0.0546], ["Ga", 0.3351, 0.0027, 0.0549], ["Ga", 0.1679, 0.1667, 0.0544], ["Ga", 0.3334, 0.5001, 0.056], ["Ga", 0.4991, 0.8343, 0.0559], ["Ga", 0.4998, 0.3326, 0.055], ["Ga", 0.6647, 0.6668, 0.0566], ["Ga", 0.8337, 0.0014, 0.0561], ["Ga", 0.6652, 0.1657, 0.0549], ["Ga", 0.8324, 0.4973, 0.056], ["Ga", 0.0013, 0.8356, 0.0564], ["Ga", 0.9989, 0.3328, 0.0563], ["N", 0.0, 0.5, 0.0693], ["N", 0.1667, 0.8333, 0.0693], ["N", 0.0, 0.0, 0.0693], ["N", 0.1667, 0.3333, 0.0693], ["N", 0.3333, 0.6667, 0.0693], ["N", 0.3333, 0.1667, 0.0693], ["N", 0.5, 0.5, 0.0693], ["N", 0.6667, 0.8333, 0.0693], ["N", 0.5, 0.0, 0.0693], ["N", 0.6667, 0.3333, 0.0693], ["N", 0.8333, 0.6667, 0.0693], ["N", 0.8333, 0.1667, 0.0693], ["Ga", 0.0, 0.5, 0.1113], ["Ga", 0.1667, 0.8333, 0.1113], ["Ga", 0.0, 0.0, 0.1113], ["Ga", 0.1667, 0.3333, 0.1113], ["Ga", 0.3333, 0.6667, 0.1113], ["Ga", 0.3333, 0.1667, 0.1113], ["Ga", 0.5, 0.5, 0.1113], ["Ga", 0.6667, 0.8333, 0.1113], ["Ga", 0.5, 0.0, 0.1113], ["Ga", 0.6667, 0.3333, 0.1113], ["Ga", 0.8333, 0.6667, 0.1113], ["Ga", 0.8333, 0.1667, 0.1113], ["N", 0.1667, 0.6667, 0.125], ["N", 0.3333, 1.0, 0.125], ["N", 0.1667, 0.1667, 0.125], ["N", 0.3333, 0.5, 0.125], ["N", 0.5, 0.8333, 0.125], ["N", 0.5, 0.3333, 0.125], ["N", 0.6667, 0.6667, 0.125], ["N", 0.8333, 1.0, 0.125], ["N", 0.6667, 0.1667, 0.125], ["N", 0.8333, 0.5, 0.125], ["N", 0.0, 0.8333, 0.125], ["N", 1.0, 0.3333, 0.125], ["Ga", 0.1667, 0.6667, 0.1669], ["Ga", 0.3333, 1.0, 0.1669], ["Ga", 0.1667, 0.1667, 0.1669], ["Ga", 0.3333, 0.5, 0.1669], ["Ga", 0.5, 0.8333, 0.1669], ["Ga", 0.5, 0.3333, 0.1669], ["Ga", 0.6667, 0.6667, 0.1669], ["Ga", 0.8333, 1.0, 0.1669], ["Ga", 0.6667, 0.1667, 0.1669], ["Ga", 0.8333, 0.5, 0.1669], ["Ga", 0.0, 0.8333, 0.1669], ["Ga", 1.0, 0.3333, 0.1669], ["N", 0.0, 0.5, 0.1806], ["N", 0.1667, 0.8333, 0.1806], ["N", 0.0, 0.0, 0.1806], ["N", 0.1667, 0.3333, 0.1806], ["N", 0.3333, 0.6667, 0.1806], ["N", 0.3333, 0.1667, 0.1806], ["N", 0.5, 0.5, 0.1806], ["N", 0.6667, 0.8333, 0.1806], ["N", 0.5, 0.0, 0.1806], ["N", 0.6667, 0.3333, 0.1806], ["N", 0.8333, 0.6667, 0.1806], ["N", 0.8333, 0.1667, 0.1806], ["Ga", 0.0, 0.5, 0.2225], ["Ga", 0.1667, 0.8333, 0.2225], ["Ga", 0.0, 0.0, 0.2225], ["Ga", 0.1667, 0.3333, 0.2225], ["Ga", 0.3333, 0.6667, 0.2225], ["Ga", 0.3333, 0.1667, 0.2225], ["Ga", 0.5, 0.5, 0.2225], ["Ga", 0.6667, 0.8333, 0.2225], ["Ga", 0.5, 0.0, 0.2225], ["Ga", 0.6667, 0.3333, 0.2225], ["Ga", 0.8333, 0.6667, 0.2225], ["Ga", 0.8333, 0.1667, 0.2225], ["N", 0.1667, 0.6667, 0.2362], ["N", 0.3333, 1.0, 0.2362], ["N", 0.1667, 0.1667, 0.2362], ["N", 0.3333, 0.5, 0.2362], ["N", 0.5, 0.8333, 0.2362], ["N", 0.5, 0.3333, 0.2362], ["N", 0.6667, 0.6667, 0.2362], ["N", 0.8333, 1.0, 0.2362], ["N", 0.6667, 0.1667, 0.2362], ["N", 0.8333, 0.5, 0.2362], ["N", 0.0, 0.8333, 0.2362], ["N", 1.0, 0.3333, 0.2362], ["H", 0.3333, 1.0, 0.2581], ["H", 0.1667, 0.1667, 0.2581], ["H", 0.3333, 0.5, 0.2581], ["H", 0.5, 0.8333, 0.2581], ["H", 0.6667, 0.6667, 0.2581], ["H", 0.6667, 0.1667, 0.2581], ["H", 0.8333, 0.5, 0.2581], ["H", 0.0, 0.8333, 0.2581], ["H", 1.0, 0.3333, 0.2581], ["N", 0.6942, 0.0464, 0.7741], ["Si", 0.5206, 0.9755, 0.7854], ["Si", 0.8026, 0.0355, 0.8832], ["Si", 0.111, 0.2401, 0.8841], ["O", 0.7671, 0.0883, 0.8254], ["O", 0.0531, 0.2813, 0.9127], ["N", 0.4075, 0.6644, 0.852], ["N", 0.4556, 0.9374, 0.9592], ["Si", 0.879, 0.6732, 0.799], ["Si", 0.8793, 0.3527, 0.6515], ["N", 0.0098, 0.51, 0.6379], ["N", 0.7649, 0.6369, 0.888], ["N", 0.225, 0.356, 0.7709], ["O", 0.1361, 0.0037, 0.6964], ["O", 0.015, 0.8615, 0.8631], ["Si", 0.4779, 0.1105, 0.709], ["N", 0.8839, 0.4841, 0.7258], ["O", 0.8762, 0.8907, 0.6844], ["N", 0.4769, 0.8386, 0.9118], ["O", 0.2254, 0.8794, 0.7328], ["O", 0.0204, 0.1569, 0.6833], ["N", 0.3829, 0.227, 0.956], ["O", 0.5084, 0.009, 0.7287], ["N", 0.6875, 0.7975, 0.7504], ["Si", 0.8564, 0.4207, 0.7609], ["O", 0.7245, 0.6307, 0.7857], ["Si", 0.4955, 0.8128, 0.9485], ["O", 0.1562, 0.1146, 0.8051], ["N", 0.673, 0.3161, 0.9568], ["Si", 0.4238, 0.9563, 0.9241], ["N", 0.8746, 0.6286, 0.8342], ["O", 0.303, 0.4099, 0.9245], ["Si", 0.6056, 0.6595, 0.7241], ["N", 0.6628, 0.8994, 0.8659], ["Si", 0.0395, 0.9976, 0.7834], ["N", 0.4304, 0.325, 0.7785], ["Si", 0.5991, 0.5303, 0.8904], ["N", 0.5085, 0.3619, 0.9117], ["O", 0.1402, 0.4905, 0.7289], ["O", 0.6618, 0.8696, 0.9612], ["N", 0.8199, 0.1688, 0.9581], ["O", 0.2627, 0.9032, 0.9157], ["N", 0.6449, 0.5219, 0.7078], ["N", 0.4382, 0.1604, 0.8581], ["O", 0.296, 0.4852, 0.689], ["N", 0.927, 0.3341, 0.6868], ["Si", 0.889, 0.1648, 0.6965], ["Si", 0.2502, 0.2146, 0.7777], ["N", 0.024, 0.2698, 0.8139], ["O", 0.0512, 0.0057, 0.6415], ["O", 0.0293, 0.6948, 0.9373], ["Si", 0.8223, 0.3176, 0.9479], ["N", 0.6984, 0.8912, 0.6404], ["N", 0.9368, 0.4109, 0.8474], ["N", 0.4931, 0.8667, 0.8149], ["O", 0.3774, 0.9869, 0.6863], ["Si", 0.5716, 0.2221, 0.6556], ["Si", 0.861, 0.166, 0.796], ["Si", 0.7017, 0.0413, 0.6505], ["N", 0.9086, 0.5387, 0.7888], ["N", 0.8393, 0.1916, 0.637], ["O", 0.1461, 0.3886, 0.9659], ["N", 0.2225, 0.8239, 0.6409], ["Si", 0.5159, 0.7647, 0.8826], ["Si", 0.6045, 0.5668, 0.6744], ["O", 0.2066, 0.344, 0.6389], ["Si", 0.0218, 0.5762, 0.9158], ["Si", 0.8139, 0.0173, 0.9488], ["Si", 0.7348, 0.8091, 0.6664], ["Si", 0.5623, 0.2803, 0.7829], ["Si", 0.3066, 0.5651, 0.7187], ["O", 0.3726, 0.1513, 0.7247], ["O", 0.735, 0.6669, 0.6521], ["N", 0.437, 0.5512, 0.7375], ["Si", 0.0294, 0.0191, 0.675], ["O", 0.151, 0.5465, 0.9196], ["N", 0.2143, 0.1634, 0.8861], ["N", 0.4713, 0.6137, 0.7936], ["O", 0.1552, 0.9236, 0.9661], ["N", 0.6742, 0.3418, 0.7541], ["Si", 0.3803, 0.5095, 0.8664], ["N", 0.4977, 0.6079, 0.8945], ["O", 0.8772, 0.4012, 0.9118], ["O", 0.1127, 0.6226, 0.6865], ["N", 0.9301, 0.3196, 0.7715], ["N", 0.4772, 0.4184, 0.861], ["N", 0.1988, 0.5365, 0.8107], ["Si", 0.4165, 0.3855, 0.9412], ["Si", 0.3809, 0.6751, 0.816], ["Si", 0.3609, 0.9796, 0.6522], ["N", 0.1514, 0.0696, 0.7549], ["O", 0.521, 0.5123, 0.9613], ["O", 0.4728, 0.4938, 0.6499], ["Si", 0.2122, 0.0195, 0.7268], ["O", 0.3916, 0.6649, 0.9625], ["O", 0.7167, 0.8344, 0.8119], ["Si", 0.1628, 0.6475, 0.6527], ["N", 0.6638, 0.3472, 0.815], ["O", 0.3561, 0.7312, 0.7168], ["N", 0.5458, 0.0418, 0.6427], ["O", 0.0412, 0.9279, 0.9156], ["Si", 0.3623, 0.8594, 0.7346], ["O", 0.7309, 0.0557, 0.6847], ["O", 0.9811, 0.8353, 0.7896], ["O", 0.9377, 0.0004, 0.9619], ["O", 0.5144, 0.122, 0.9162], ["O", 0.4901, 0.1082, 0.7866], ["O", 0.0098, 0.634, 0.8844], ["N", 0.5998, 0.7098, 0.6899], ["Si", 0.9087, 0.6909, 0.8691], ["Si", 0.3124, 0.4867, 0.6547], ["Si", 0.5729, 0.3034, 0.8465], ["N", 0.7187, 0.3543, 0.6416], ["Si", 0.3886, 0.2477, 0.8795], ["O", 0.9508, 0.4577, 0.9611], ["Si", 0.1218, 0.8661, 0.934], ["O", 0.7055, 0.3636, 0.8692], ["N", 0.9697, 0.0809, 0.8738], ["O", 0.789, 0.1764, 0.8824], ["Si", 0.6551, 0.9211, 0.83], ["Si", 0.8311, 0.3352, 0.8771], ["O", 0.8642, 0.091, 0.7281], ["N", 0.3976, 0.1516, 0.6432], ["Si", 0.4015, 0.4703, 0.7708], ["O", 0.3926, 0.8436, 0.7677], ["Si", 0.6987, 0.4028, 0.7183], ["Si", 0.8479, 0.4679, 0.8234], ["Si", 0.1627, 0.4142, 0.9327], ["Si", 0.1034, 0.3881, 0.7865], ["Si", 0.5266, 0.2465, 0.9369], ["Si", 0.0609, 0.9954, 0.8838], ["N", 0.1956, 0.3931, 0.8636], ["O", 0.7847, 0.9816, 0.9157], ["N", 0.3042, 0.6278, 0.6423], ["N", 0.6072, 0.2558, 0.6932], ["Si", 0.0913, 0.4086, 0.8372], ["Si", 0.6466, 0.7225, 0.7863], ["Si", 0.7737, 0.9822, 0.7532], ["Si", 0.0177, 0.4856, 0.7068], ["O", 0.9096, 0.0357, 0.7788]]}, "structure_after_r2scan": {"lattice_angstrom": [[9.567, 5.524, 0.0], [-9.567, 5.524, 0.0], [0.0, 0.0, 46.688]], "sites_fractional": [["Ga", 0.0072, 0.5015, 0.5986], ["Ga", 0.1746, 0.8304, 0.6016], ["Ga", 0.0097, 0.004, 0.6036], ["Ga", 0.172, 0.3324, 0.6006], ["Ga", 0.3353, 0.666, 0.6029], ["Ga", 0.3428, 0.1667, 0.6049], ["Ga", 0.5024, 0.4989, 0.6007], ["Ga", 0.6736, 0.8404, 0.6015], ["Ga", 0.5109, 0.0081, 0.5999], ["Ga", 0.6797, 0.3375, 0.6015], ["Ga", 0.8365, 0.6669, 0.5976], ["Ga", 0.8429, 0.1711, 0.5981], ["N", 0.1731, 0.6672, 0.5858], ["N", 0.3384, 0.0008, 0.5874], ["N", 0.1765, 0.1663, 0.5884], ["N", 0.3412, 0.5026, 0.5873], ["N", 0.5031, 0.8345, 0.5881], ["N", 0.5079, 0.3362, 0.5892], ["N", 0.6688, 0.6683, 0.5888], ["N", 0.8439, 0.0016, 0.5868], ["N", 0.6733, 0.1714, 0.5851], ["N", 0.8384, 0.5039, 0.586], ["N", 0.0053, 0.8335, 0.5889], ["N", 0.0098, 0.336, 0.5854], ["Ga", 0.1682, 0.6673, 0.545], ["Ga", 0.334, 0.0005, 0.5459], ["Ga", 0.1683, 0.1663, 0.5464], ["Ga", 0.3338, 0.5008, 0.5455], ["Ga", 0.4993, 0.8332, 0.546], ["Ga", 0.5002, 0.3326, 0.5463], ["Ga", 0.6659, 0.667, 0.5453], ["Ga", 0.8355, 0.0004, 0.5454], ["Ga", 0.6668, 0.167, 0.5445], ["Ga", 0.8335, 0.4995, 0.5445], ["Ga", 0.002, 0.8348, 0.5458], ["Ga", 0.0016, 0.3336, 0.5445], ["N", 0.0, 0.5, 0.5316], ["N", 0.1667, 0.8333, 0.5316], ["N", 0.0, 0.0, 0.5316], ["N", 0.1667, 0.3333, 0.5316], ["N", 0.3333, 0.6667, 0.5316], ["N", 0.3333, 0.1667, 0.5316], ["N", 0.5, 0.5, 0.5316], ["N", 0.6667, 0.8333, 0.5316], ["N", 0.5, 0.0, 0.5316], ["N", 0.6667, 0.3333, 0.5316], ["N", 0.8333, 0.6667, 0.5316], ["N", 0.8333, 0.1667, 0.5316], ["Ga", 0.0, 0.5, 0.4897], ["Ga", 0.1667, 0.8333, 0.4897], ["Ga", 0.0, 0.0, 0.4897], ["Ga", 0.1667, 0.3333, 0.4897], ["Ga", 0.3333, 0.6667, 0.4897], ["Ga", 0.3333, 0.1667, 0.4897], ["Ga", 0.5, 0.5, 0.4897], ["Ga", 0.6667, 0.8333, 0.4897], ["Ga", 0.5, 0.0, 0.4897], ["Ga", 0.6667, 0.3333, 0.4897], ["Ga", 0.8333, 0.6667, 0.4897], ["Ga", 0.8333, 0.1667, 0.4897], ["N", 0.1667, 0.6667, 0.476], ["N", 0.3333, 1.0, 0.476], ["N", 0.1667, 0.1667, 0.476], ["N", 0.3333, 0.5, 0.476], ["N", 0.5, 0.8333, 0.476], ["N", 0.5, 0.3333, 0.476], ["N", 0.6667, 0.6667, 0.476], ["N", 0.8333, 1.0, 0.476], ["N", 0.6667, 0.1667, 0.476], ["N", 0.8333, 0.5, 0.476], ["N", 0.0, 0.8333, 0.476], ["N", 1.0, 0.3333, 0.476], ["Ga", 0.1667, 0.6667, 0.4341], ["Ga", 0.3333, 1.0, 0.4341], ["Ga", 0.1667, 0.1667, 0.4341], ["Ga", 0.3333, 0.5, 0.4341], ["Ga", 0.5, 0.8333, 0.4341], ["Ga", 0.5, 0.3333, 0.4341], ["Ga", 0.6667, 0.6667, 0.4341], ["Ga", 0.8333, 1.0, 0.4341], ["Ga", 0.6667, 0.1667, 0.4341], ["Ga", 0.8333, 0.5, 0.4341], ["Ga", 0.0, 0.8333, 0.4341], ["Ga", 1.0, 0.3333, 0.4341], ["N", 0.0, 0.5, 0.4204], ["N", 0.1667, 0.8333, 0.4204], ["N", 0.0, 0.0, 0.4204], ["N", 0.1667, 0.3333, 0.4204], ["N", 0.3333, 0.6667, 0.4204], ["N", 0.3333, 0.1667, 0.4204], ["N", 0.5, 0.5, 0.4204], ["N", 0.6667, 0.8333, 0.4204], ["N", 0.5, 0.0, 0.4204], ["N", 0.6667, 0.3333, 0.4204], ["N", 0.8333, 0.6667, 0.4204], ["N", 0.8333, 0.1667, 0.4204], ["Ga", 0.0, 0.5, 0.3784], ["Ga", 0.1667, 0.8333, 0.3784], ["Ga", 0.0, 0.0, 0.3784], ["Ga", 0.1667, 0.3333, 0.3784], ["Ga", 0.3333, 0.6667, 0.3784], ["Ga", 0.3333, 0.1667, 0.3784], ["Ga", 0.5, 0.5, 0.3784], ["Ga", 0.6667, 0.8333, 0.3784], ["Ga", 0.5, 0.0, 0.3784], ["Ga", 0.6667, 0.3333, 0.3784], ["Ga", 0.8333, 0.6667, 0.3784], ["Ga", 0.8333, 0.1667, 0.3784], ["N", 0.1667, 0.6667, 0.3647], ["N", 0.3333, 1.0, 0.3647], ["N", 0.1667, 0.1667, 0.3647], ["N", 0.3333, 0.5, 0.3647], ["N", 0.5, 0.8333, 0.3647], ["N", 0.5, 0.3333, 0.3647], ["N", 0.6667, 0.6667, 0.3647], ["N", 0.8333, 1.0, 0.3647], ["N", 0.6667, 0.1667, 0.3647], ["N", 0.8333, 0.5, 0.3647], ["N", 0.0, 0.8333, 0.3647], ["N", 1.0, 0.3333, 0.3647], ["H", 0.3333, 1.0, 0.3429], ["H", 0.1667, 0.1667, 0.3429], ["H", 0.3333, 0.5, 0.3429], ["H", 0.5, 0.8333, 0.3429], ["H", 0.6667, 0.6667, 0.3429], ["H", 0.6667, 0.1667, 0.3429], ["H", 0.8333, 0.5, 0.3429], ["H", 0.0, 0.8333, 0.3429], ["H", 1.0, 0.3333, 0.3429], ["Ga", 0.9931, 0.4927, 0.9994], ["Ga", 0.1637, 0.8397, 0.9996], ["Ga", 0.9915, 0.9977, 0.9986], ["Ga", 0.158, 0.3328, 0.002], ["Ga", 0.331, 0.6614, 0.0001], ["Ga", 0.3312, 0.1679, 0.9955], ["Ga", 0.4935, 0.4971, 0.9998], ["Ga", 0.6604, 0.8353, 0.0029], ["Ga", 0.4889, 0.9936, 0.9979], ["Ga", 0.656, 0.3276, 0.9977], ["Ga", 0.8285, 0.6646, 0.0067], ["Ga", 0.8261, 0.1658, 0.0003], ["N", 0.161, 0.6659, 0.0109], ["N", 0.3301, 0.0042, 0.0133], ["N", 0.1622, 0.1639, 0.0115], ["N", 0.329, 0.4963, 0.0149], ["N", 0.4931, 0.8314, 0.015], ["N", 0.4966, 0.3327, 0.0134], ["N", 0.6613, 0.6666, 0.0134], ["N", 0.8273, 0.0006, 0.015], ["N", 0.6568, 0.1623, 0.0132], ["N", 0.8258, 0.4958, 0.0133], ["N", 0.993, 0.8329, 0.0145], ["N", 0.9904, 0.33, 0.0156], ["Ga", 0.1661, 0.6668, 0.0545], ["Ga", 0.3345, 0.0023, 0.0547], ["Ga", 0.1674, 0.1662, 0.0543], ["Ga", 0.3331, 0.4997, 0.0559], ["Ga", 0.4987, 0.8341, 0.0559], ["Ga", 0.4995, 0.3323, 0.0548], ["Ga", 0.6642, 0.6663, 0.0563], ["Ga", 0.8333, 0.0012, 0.056], ["Ga", 0.6648, 0.1655, 0.0547], ["Ga", 0.8318, 0.497, 0.0557], ["Ga", 0.0007, 0.8351, 0.0563], ["Ga", 0.9984, 0.3323, 0.0563], ["N", 0.0, 0.5, 0.0693], ["N", 0.1667, 0.8333, 0.0693], ["N", 0.0, 0.0, 0.0693], ["N", 0.1667, 0.3333, 0.0693], ["N", 0.3333, 0.6667, 0.0693], ["N", 0.3333, 0.1667, 0.0693], ["N", 0.5, 0.5, 0.0693], ["N", 0.6667, 0.8333, 0.0693], ["N", 0.5, 0.0, 0.0693], ["N", 0.6667, 0.3333, 0.0693], ["N", 0.8333, 0.6667, 0.0693], ["N", 0.8333, 0.1667, 0.0693], ["Ga", 0.0, 0.5, 0.1113], ["Ga", 0.1667, 0.8333, 0.1113], ["Ga", 0.0, 0.0, 0.1113], ["Ga", 0.1667, 0.3333, 0.1113], ["Ga", 0.3333, 0.6667, 0.1113], ["Ga", 0.3333, 0.1667, 0.1113], ["Ga", 0.5, 0.5, 0.1113], ["Ga", 0.6667, 0.8333, 0.1113], ["Ga", 0.5, 0.0, 0.1113], ["Ga", 0.6667, 0.3333, 0.1113], ["Ga", 0.8333, 0.6667, 0.1113], ["Ga", 0.8333, 0.1667, 0.1113], ["N", 0.1667, 0.6667, 0.125], ["N", 0.3333, 1.0, 0.125], ["N", 0.1667, 0.1667, 0.125], ["N", 0.3333, 0.5, 0.125], ["N", 0.5, 0.8333, 0.125], ["N", 0.5, 0.3333, 0.125], ["N", 0.6667, 0.6667, 0.125], ["N", 0.8333, 1.0, 0.125], ["N", 0.6667, 0.1667, 0.125], ["N", 0.8333, 0.5, 0.125], ["N", 0.0, 0.8333, 0.125], ["N", 1.0, 0.3333, 0.125], ["Ga", 0.1667, 0.6667, 0.1669], ["Ga", 0.3333, 1.0, 0.1669], ["Ga", 0.1667, 0.1667, 0.1669], ["Ga", 0.3333, 0.5, 0.1669], ["Ga", 0.5, 0.8333, 0.1669], ["Ga", 0.5, 0.3333, 0.1669], ["Ga", 0.6667, 0.6667, 0.1669], ["Ga", 0.8333, 1.0, 0.1669], ["Ga", 0.6667, 0.1667, 0.1669], ["Ga", 0.8333, 0.5, 0.1669], ["Ga", 0.0, 0.8333, 0.1669], ["Ga", 1.0, 0.3333, 0.1669], ["N", 0.0, 0.5, 0.1806], ["N", 0.1667, 0.8333, 0.1806], ["N", 0.0, 0.0, 0.1806], ["N", 0.1667, 0.3333, 0.1806], ["N", 0.3333, 0.6667, 0.1806], ["N", 0.3333, 0.1667, 0.1806], ["N", 0.5, 0.5, 0.1806], ["N", 0.6667, 0.8333, 0.1806], ["N", 0.5, 0.0, 0.1806], ["N", 0.6667, 0.3333, 0.1806], ["N", 0.8333, 0.6667, 0.1806], ["N", 0.8333, 0.1667, 0.1806], ["Ga", 0.0, 0.5, 0.2225], ["Ga", 0.1667, 0.8333, 0.2225], ["Ga", 0.0, 0.0, 0.2225], ["Ga", 0.1667, 0.3333, 0.2225], ["Ga", 0.3333, 0.6667, 0.2225], ["Ga", 0.3333, 0.1667, 0.2225], ["Ga", 0.5, 0.5, 0.2225], ["Ga", 0.6667, 0.8333, 0.2225], ["Ga", 0.5, 0.0, 0.2225], ["Ga", 0.6667, 0.3333, 0.2225], ["Ga", 0.8333, 0.6667, 0.2225], ["Ga", 0.8333, 0.1667, 0.2225], ["N", 0.1667, 0.6667, 0.2362], ["N", 0.3333, 1.0, 0.2362], ["N", 0.1667, 0.1667, 0.2362], ["N", 0.3333, 0.5, 0.2362], ["N", 0.5, 0.8333, 0.2362], ["N", 0.5, 0.3333, 0.2362], ["N", 0.6667, 0.6667, 0.2362], ["N", 0.8333, 1.0, 0.2362], ["N", 0.6667, 0.1667, 0.2362], ["N", 0.8333, 0.5, 0.2362], ["N", 0.0, 0.8333, 0.2362], ["N", 1.0, 0.3333, 0.2362], ["H", 0.3333, 1.0, 0.2581], ["H", 0.1667, 0.1667, 0.2581], ["H", 0.3333, 0.5, 0.2581], ["H", 0.5, 0.8333, 0.2581], ["H", 0.6667, 0.6667, 0.2581], ["H", 0.6667, 0.1667, 0.2581], ["H", 0.8333, 0.5, 0.2581], ["H", 0.0, 0.8333, 0.2581], ["H", 1.0, 0.3333, 0.2581], ["N", 0.6802, 0.0281, 0.7744], ["Si", 0.5062, 0.9566, 0.7855], ["Si", 0.7877, 0.0166, 0.8836], ["Si", 0.0932, 0.2218, 0.8845], ["O", 0.7487, 0.0732, 0.8256], ["O", 0.0371, 0.2588, 0.9142], ["N", 0.3829, 0.6522, 0.8536], ["N", 0.4462, 0.9307, 0.9595], ["Si", 0.8624, 0.6545, 0.7992], ["Si", 0.8718, 0.3437, 0.6521], ["N", 0.0024, 0.5016, 0.6384], ["N", 0.7434, 0.6123, 0.8871], ["N", 0.2114, 0.3385, 0.7718], ["O", 0.1265, 0.9909, 0.6966], ["O", 0.9964, 0.8426, 0.8631], ["Si", 0.4676, 0.0963, 0.7094], ["N", 0.8713, 0.47, 0.7261], ["O", 0.8673, 0.8802, 0.6847], ["N", 0.4648, 0.8312, 0.9123], ["O", 0.2137, 0.8632, 0.7326], ["O", 0.012, 0.146, 0.6841], ["N", 0.3732, 0.2172, 0.9559], ["O", 0.4968, 0.9928, 0.7288], ["N", 0.6747, 0.7808, 0.7511], ["Si", 0.8428, 0.4026, 0.761], ["O", 0.7075, 0.6124, 0.7863], ["Si", 0.4858, 0.8058, 0.9485], ["O", 0.1413, 0.0971, 0.8056], ["N", 0.6608, 0.3032, 0.9565], ["Si", 0.4117, 0.9472, 0.9243], ["N", 0.8584, 0.6081, 0.8341], ["O", 0.2887, 0.3958, 0.9241], ["Si", 0.5925, 0.6447, 0.7247], ["N", 0.646, 0.885, 0.8662], ["Si", 0.0256, 0.9799, 0.7839], ["N", 0.4168, 0.3069, 0.7795], ["Si", 0.5751, 0.5149, 0.8892], ["N", 0.4941, 0.3492, 0.911], ["O", 0.1292, 0.4783, 0.7294], ["O", 0.6515, 0.8622, 0.9619], ["N", 0.8117, 0.1581, 0.9583], ["O", 0.2503, 0.891, 0.9158], ["N", 0.6324, 0.5072, 0.7082], ["N", 0.4148, 0.1427, 0.8565], ["O", 0.2846, 0.4717, 0.6893], ["N", 0.919, 0.3233, 0.6873], ["Si", 0.8802, 0.1535, 0.6973], ["Si", 0.2366, 0.1973, 0.7784], ["N", 0.0072, 0.2519, 0.8146], ["O", 0.0444, 0.998, 0.6418], ["O", 0.0177, 0.6809, 0.9373], ["Si", 0.811, 0.3056, 0.9479], ["N", 0.6917, 0.8823, 0.6408], ["N", 0.9217, 0.3948, 0.8479], ["N", 0.4773, 0.8498, 0.8153], ["O", 0.3688, 0.9751, 0.6862], ["Si", 0.5641, 0.212, 0.6561], ["Si", 0.8455, 0.1486, 0.7963], ["Si", 0.6949, 0.0323, 0.6509], ["N", 0.8926, 0.5212, 0.7886], ["N", 0.8327, 0.1831, 0.6375], ["O", 0.1365, 0.3774, 0.9661], ["N", 0.2151, 0.8151, 0.6411], ["Si", 0.4984, 0.7534, 0.883], ["Si", 0.597, 0.5559, 0.6749], ["O", 0.2002, 0.3364, 0.6389], ["Si", 0.0096, 0.5635, 0.9153], ["Si", 0.8045, 0.0058, 0.9488], ["Si", 0.7254, 0.7985, 0.6669], ["Si", 0.5475, 0.26, 0.7828], ["Si", 0.2954, 0.5498, 0.7193], ["O", 0.3616, 0.1354, 0.7252], ["O", 0.7267, 0.6565, 0.6524], ["N", 0.4241, 0.5351, 0.7382], ["Si", 0.0207, 0.0086, 0.6755], ["O", 0.1357, 0.5293, 0.9197], ["N", 0.1989, 0.1474, 0.8852], ["N", 0.456, 0.5973, 0.7947], ["O", 0.1434, 0.9108, 0.9657], ["N", 0.6603, 0.324, 0.7541], ["Si", 0.3538, 0.4981, 0.8692], ["N", 0.4833, 0.6019, 0.8958], ["O", 0.8661, 0.3877, 0.9122], ["O", 0.1026, 0.6115, 0.6869], ["N", 0.9154, 0.3025, 0.772], ["N", 0.4397, 0.4073, 0.8625], ["N", 0.1831, 0.5178, 0.8113], ["Si", 0.4044, 0.3734, 0.9404], ["Si", 0.3638, 0.6578, 0.8172], ["Si", 0.3533, 0.9706, 0.6522], ["N", 0.1391, 0.0509, 0.7556], ["O", 0.506, 0.5004, 0.9609], ["O", 0.4652, 0.4848, 0.6503], ["Si", 0.2009, 0.0041, 0.7272], ["O", 0.3827, 0.6587, 0.9629], ["O", 0.7021, 0.8177, 0.8128], ["Si", 0.155, 0.639, 0.6533], ["N", 0.6552, 0.3164, 0.8149], ["O", 0.3464, 0.7162, 0.7167], ["N", 0.5395, 0.0334, 0.6429], ["O", 0.0271, 0.9127, 0.9153], ["Si", 0.3507, 0.8432, 0.7346], ["O", 0.7225, 0.0462, 0.685], ["O", 0.965, 0.8174, 0.7902], ["O", 0.9262, 0.9864, 0.9623], ["O", 0.502, 0.1114, 0.9157], ["O", 0.4736, 0.0881, 0.7868], ["O", 0.9945, 0.6195, 0.8843], ["N", 0.5916, 0.698, 0.6904], ["Si", 0.8892, 0.6718, 0.8688], ["Si", 0.3053, 0.4779, 0.6552], ["Si", 0.5692, 0.2505, 0.8458], ["N", 0.7112, 0.3451, 0.6421], ["Si", 0.3721, 0.2406, 0.8768], ["O", 0.9375, 0.4443, 0.962], ["Si", 0.1089, 0.8526, 0.9336], ["O", 0.6844, 0.3266, 0.8707], ["N", 0.9534, 0.0624, 0.874], ["O", 0.7801, 0.1605, 0.8841], ["Si", 0.6395, 0.9051, 0.8302], ["Si", 0.8223, 0.318, 0.8779], ["O", 0.8531, 0.076, 0.7286], ["N", 0.3912, 0.1427, 0.6432], ["Si", 0.3878, 0.4533, 0.7718], ["O", 0.3792, 0.8256, 0.7676], ["Si", 0.6864, 0.3883, 0.7187], ["Si", 0.8362, 0.45, 0.8231], ["Si", 0.1475, 0.3968, 0.9327], ["Si", 0.0886, 0.3698, 0.7872], ["Si", 0.5153, 0.2373, 0.9359], ["Si", 0.0467, 0.9789, 0.8832], ["N", 0.1705, 0.3793, 0.8657], ["O", 0.7709, 0.9628, 0.9161], ["N", 0.2973, 0.6198, 0.6429], ["N", 0.5965, 0.2417, 0.6936], ["Si", 0.0742, 0.3912, 0.8377], ["Si", 0.6312, 0.706, 0.7871], ["Si", 0.7611, 0.9658, 0.7536], ["Si", 0.0077, 0.4749, 0.7074], ["O", 0.8964, 0.0188, 0.7791]]}, "definitions": "The barrier for holes is the channel's valence edge less the insulator's, and that for electrons is the insulator's conduction edge less the channel's. By our own rule, the glass's valence edge passes over one filled level for every 20 anions, which in oxides usually puts it 0.2 to 0.7 eV under the highest, and with nitrogen can put it further. Its conduction edge passes over up to as many empty levels that are spread over fewer than ten atoms.", "run_times": ["r²SCAN and HSE06 on the channel's crystal (4 atoms): 11 s on 16 vCPUs (Intel Xeon).", "melt, quench and vibrations of the glass with PET-MAD, 6 runs (125 atoms): 1,807 to 3,124 s each on 4 vCPUs (AMD EPYC).", "r²SCAN relaxation of the glass in the DFT code, 5 runs (125 atoms): 89 to 434 s each on 16 vCPUs (AMD EPYC).", "levels of the glass in the DFT code, once with HSE06 and twice with dielectric-dependent PBE0, 5 runs (125 atoms): 281 to 481 s each on 16 vCPUs (AMD EPYC, Intel Xeon).", "r²SCAN relaxation of the glass in the DFT code, with no result: 279 s on 16 vCPUs (AMD EPYC).", "melt and quench of the insulator on the channel with PET-MAD, 10 runs (308 atoms): 1,263 to 2,426 s each on 16 vCPUs (AMD EPYC).", "r²SCAN relaxation of the stack in the DFT code, 10 runs (398 atoms): 391 to 1,779 s each on 16 vCPUs (AMD EPYC, Intel Xeon)."]}